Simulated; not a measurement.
{"formula": "Mo2O4(SO4)", "space_group": "P2_1", "property": "Bader charges", "method": {"name": "r²SCAN+U (U = 2.7 eV on Mo), with Bader's analysis of the density", "program": "our DFT code", "known_error": "In our tests on over 100 crystals, our DFT code's and VASP's mean charges of an element differed by 0.01 e in the median, and by about 0.3 e at most, in perchlorates, where our DFT code's match a calculation with all the electrons."}, "notes": ["Sites are numbered by element in the order of the structure's list, and are given only where an element's atoms differ by 0.05 e or more.", "A Bader charge is not an oxidation state: in a salt it's usually smaller, and in an alloy it also counts how the atoms share the space.", "Our own script averages the atoms' charges, and gives any maximum of the density on a bond between two like atoms of a non-metal or metalloid to those atoms.", "The remaining notes are on the crystal's structure and ground state.", "The gap in r²SCAN+U may be too narrow, but a U on Mo or W can also open a gap in a crystal that is really a metal.", "r²SCAN+U can choose the wrong magnetic order, or give one to a crystal that really has none."], "caution": "The crystal's structure or ground state is in some doubt; see the notes after the results.", "values": {"mean_charges_e": {"Mo": 2.69, "S": 4.16, "O": -1.19}, "charges_of_unlike_sites_e": {"Mo1": 2.85, "Mo2": 2.69, "Mo3": 2.34, "Mo4": 2.88, "O1": -1.0, "O2": -1.39, "O3": -0.96, "O4": -1.41, "O5": -0.96, "O6": -1.03, "O7": -1.4, "O8": -1.39, "O9": -1.4, "O10": -0.99, "O11": -0.98, "O12": -1.41, "O13": -0.96, "O14": -1.39, "O15": -0.98, "O16": -1.41}, "mean_basin_volumes_Å3": {"Mo": 9.9, "S": 3.5, "O": 15.5}}, "structure": {"cell": {"a": 5.336, "b": 17.548, "c": 6.65, "beta": 90.23}, "sites": [["Mo", "2a", 0.001, 0, 0.2567], ["Mo", "2a", 0.0151, 0.6645, 1.1037], ["Mo", "2a", 0.5079, 0.5771, 0.4108], ["Mo", "2a", 0.4989, -0.2554, 0.7626], ["S", "2a", 0.0194, -0.1868, 0.451], ["S", "2a", 0.4776, 0.9318, 0.9494], ["O", "2a", 0.0029, 0.0783, 0.0856], ["O", "2a", 0.0146, 0.767, 1.2652], ["O", "2a", 0.2784, 1.02, 0.3856], ["O", "2a", 0.1734, 0.2883, 0.4081], ["O", "2a", 0.208, 0.5355, 0.5636], ["O", "2a", 0.2011, 0.1192, 0.7256], ["O", "2a", -0.0345, 0.8925, 0.3922], ["O", "2a", 0.2716, 0.8102, 0.5429], ["O", "2a", 0.466, 0.3519, 0.1015], ["O", "2a", 0.2994, 0.6333, 0.2101], ["O", "2a", 0.2844, 0.21, 1.0598], ["O", "2a", 0.3313, 0.4587, -0.0914], ["O", "2a", 0.2205, 0.7253, 0.8896], ["O", "2a", 0.2252, -0.0651, 1.0399], ["O", "2a", 0.5037, 0.1678, 0.4068], ["O", "2a", 0.4842, 0.976, 0.7622]], "relaxed_in": "r²SCAN+U (U = 2.7 eV on Mo)", "starting_structure": "a guess, made by putting other elements into another crystal's structure, and relaxing or resizing it with learned potentials"}, "ground_state": {"method": "r²SCAN+U", "program": "our DFT code", "energy_above_hull_meV_per_atom": 5, "magnetic_order": "antiferromagnetic"}, "notes_on_the_results": {"notes": ["The basins leave out 5% of the cell, where the density is under 0.001 electrons per bohr³.", "The remaining notes are on the crystal's structure and ground state.", "The crystal's relaxation moved far from the starting structure."]}, "run_times": {"this_property": ["Our DFT code, r²SCAN+U single point with Bader charges (88 atoms, 40 k-points, spin-polarised): 7.7 min on 16 vCPUs (Intel Xeon)."]}}